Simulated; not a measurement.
{"formula": "Mg14ZnSb", "space_group": "P-6m2", "property": "electric field gradients and quadrupole couplings", "method": {"name": "r²SCAN", "program": "dft", "known_error": "In our tests on 74 crystals, 83 quadrupole couplings of various elements lay typically 10% from the measured ones, and within 25% four times in five, though small ones can be far off."}, "notes": ["The gradients are for atoms at rest. Vzz is the tensor's principal value of largest size. A coupling is the size of eQVzz/h, for the isotope's tabulated quadrupole moment Q (Stone, IAEA, INDC(NDS)-0833, 2021). A site's number counts its element's sites in the structure's order.", "Spin–orbit coupling is left out, which can move the gradients at and beside Sb. In our tests it moved some heavy elements' by next to nothing, and Bi's in Bi₂Se₃ by over half."], "caution": "Some of these results are doubtful; see the notes after them.", "values": {"sites": {"Mg1": {"Vzz_1e21_V_per_m2": 0.07, "asymmetry": 0.0, "isotope": "25Mg", "quadrupole_coupling_size_MHz": 0.338, "highest_NQR_line_MHz": 0.101}, "Mg2": {"Vzz_1e21_V_per_m2": 0.33, "asymmetry": 0.61, "isotope": "25Mg", "quadrupole_coupling_size_MHz": 1.57, "highest_NQR_line_MHz": 0.443}, "Mg3": {"Vzz_1e21_V_per_m2": 0.87, "asymmetry": 0.25, "isotope": "25Mg", "quadrupole_coupling_size_MHz": 4.17, "highest_NQR_line_MHz": 1.24}, "Mg4": {"Vzz_1e21_V_per_m2": 0.47, "asymmetry": 0.81, "isotope": "25Mg", "quadrupole_coupling_size_MHz": 2.28, "highest_NQR_line_MHz": 0.624}, "Zn": {"Vzz_1e21_V_per_m2": null}, "Sb": {"Vzz_1e21_V_per_m2": 8.62, "asymmetry": 0.0, "Vzz_axis": "along c", "isotope": "121Sb", "quadrupole_coupling_size_MHz": 113, "highest_NQR_line_MHz": 34.0}}}, "structure": {"cell": {"a": 6.289, "c": 10.243}, "sites": [["Mg", "2g", 0, 0, 0.2507], ["Mg", "3j", 0.8344, 0.1656, 0], ["Mg", "3k", 0.8334, 0.1666, 0.5], ["Mg", "6n", 0.4995, 0.5005, 0.2435], ["Zn", "1c", "1/3", "2/3", 0], ["Sb", "1d", "1/3", "2/3", 0.5]], "relaxed_in": "r²SCAN", "starting_structure": "a calculated one from the Alexandria database"}, "ground_state": {"method": "r²SCAN", "program": "dft", "energy_above_hull_meV_per_atom": 68, "magnetic_order": "none"}, "notes_on_the_results": {"notes": ["In 10²¹ V/m², Vzz comes out as −0.34 (asymmetry 0.00) at Zn. That isn't given as a value, since it changes much with the k-points.", "At Sb, a coarser mesh of k-points changes the gradient by 20%.", "By Löwdin's projections, Sb's p orbital along the axis of Vzz holds 1.53 electrons, and the two across it 1.59 each on average. These counts move charge from anions to cations, so they compare only between sites with like neighbours, and to about 0.03 electron. In our tests an imbalance of under 0.2 electron followed the gradient poorly.", "At Mg1, Mg2, Mg3 and Mg4, a coarser mesh of k-points may change the gradient by up to a quarter, or by 0.04 × 10²¹ V/m² where it is small.", "Where the asymmetry is near 1, Vzz's sign and axis say little.", "The remaining notes are on the crystal's structure and ground state.", "Learned potentials relaxed some other structures of this formula and put them higher, and DFT didn't calculate them, so one may still be lower."]}, "run_times": {"this_property": ["r²SCAN single point with electric field gradients (16 atoms, 700 k-points): 13 s on 16 vCPUs (AMD EPYC).", "r²SCAN single point with electric field gradients (16 atoms, 320 k-points): 23 s on 4 vCPUs (AMD EPYC).", "r²SCAN single point (16 atoms, 847 k-points): 30 s on 16 vCPUs (AMD EPYC).", "Together these used 13 vCPU-minutes."]}}